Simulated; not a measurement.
{"formula": "KLiN2H4S2O6", "space_group": "P2_1", "property": "lattice thermal conductivity", "of": {"temperature_K": 600}, "method": {"name": "the phonons' Boltzmann equation with three-phonon, four-phonon and isotope scattering, and wave-like tunnelling between branches, on forces from r²SCAN", "program": "The DFT code, phono3py 4.13 and FourPhonon 1.3, with our own scripts for the force constants", "known_error": "In our tests near 300 K, some in PBEsol, crystals that were too anharmonic for this method or had imaginary modes came out at 0.3 to 4 times the measured value."}, "notes": ["An element's sites are numbered in the order in which the structure lists them.", "Wavevectors q are in the reciprocal axes of the conventional cell.", "The remaining notes are on the crystal's structure and ground state.", "The gap in r²SCAN is typically 20 to 30% too narrow, by our tests."], "caution": "Some of these results are doubtful; see the notes after them.", "structure": {"cell": {"a": 5.18, "b": 8.461, "c": 8.836, "beta": 105.15}, "sites": [["K", "2a", 0.2039, 0, 0.0379], ["Li", "2a", 0.0979, 0.6892, 0.6581], ["N", "2a", 0.4128, 0.3092, 0.7375], ["N", "2a", 0.4462, 0.4518, 0.4266], ["H", "2a", 0.3268, 0.5476, 0.4291], ["H", "2a", 0.3569, 0.9827, 0.5408], ["H", "2a", 0.46, 0.3397, 0.6356], ["H", "2a", 0.4897, 0.2011, 0.7771], ["S", "2a", 0.0857, 0.308, 0.7055], ["S", "2a", 0.3608, 0.3701, 0.25], ["O", "2a", 0.0022, 0.4734, 0.6789], ["O", "2a", 0.0339, 0.7116, 0.4337], ["O", "2a", 0.0334, 0.243, 0.8465], ["O", "2a", 0.0777, 0.3307, 0.2264], ["O", "2a", 0.4033, 0.4822, 0.1333], ["O", "2a", 0.4727, 0.7288, 0.738]], "relaxed_in": "r²SCAN", "starting_structure": "a measured one from the Crystallography Open Database"}, "values": {"conductivity_W_per_m_K": null}, "ground_state": {"method": "r²SCAN", "program": "dft", "energy_above_hull_meV_per_atom": 74, "magnetic_order": "none"}, "notes_on_the_results": {"notes": ["The conductivity isn't settled, since the calculation gives its phonons a mean width of 36.9% of their frequencies, counting none as over 100%, which is too wide for the method, whose limit is 8%. That width may be the method's error, since the crystal has stiff bonds, with phonons up to 3493 cm⁻¹, and where such bonds swing, as in a molecular ion, this method can overstate four-phonon scattering. Without four-phonon scattering, whose calculated rates are unsure once they are so high, the mean width would be 6.0%. The fitted force constants give no imaginary phonon.", "The solution itself came to 1.58 W/(m K), as a mean over directions. That and the figures below may be far off, and count as no values. In our tests, crystals that were too anharmonic mostly came out at 0.4 to 0.9 times their measured conductivities, but CuI at 4 times. The force constants were fitted to the forces in 142 randomly displaced supercells, with Born charges found by perturbation theory with r²SCAN.", "By direction, the solution came to 1.65 W/(m K) along a, 1.69 along b and 1.44 along c, and its principal values are 1.40, 1.65 and 1.69. The lowest lies 7° from the normal to a and b.", "The heat capacity is 2.67 MJ/(m³ K). In displacements as large as classical thermal motion's, the cubic forces are 20% of the harmonic ones. The strongest bonds set that figure, which says little of a loosely held atom. Over all the modes, most of which carry little heat, the phonons' widths are on average 36.9% of their frequencies, and would be 6.0% without four-phonon scattering. Four-phonon collisions make 53% of the scattering of those that carry the heat.", "Half of the heat is carried by phonons below 36 cm⁻¹, and nine tenths below 153, in a spectrum that reaches 3493 and whose widest gap runs from 1603 to 3303. Half is carried by free paths of over 2.2 nm, in modes that hold 0.33% of the heat capacity. Half is carried by phonons that are faster than 2.2 km/s, and half by those that live longer than 0.75 ps. These medians follow whichever modes still carry the heat, so more scattering can raise them.", "By frequency, in steps of 50 cm⁻¹ from zero, the shares of the heat are 70, 15, 5, 3, 0, 0, 0, 1 and 2%, with 5% above 450. By branch, counted from the lowest at each wavevector, the first 6 carry 21, 32, 21, 2, 2 and 2%, and the other 90 together 20%.", "These are the 8 modes with the largest shares of the heat on this mesh of 175 wavevectors, each with its number of equivalent wavevectors, its frequency, speed and lifetime, and their joint share: branch 3 at q = (0, 0, 1/5), ×2, 33 cm⁻¹, 4.1 km/s, 2.1 ps, 7.2%; branch 2 at q = (0, 1/5, 0), ×2, 21 cm⁻¹, 2.6 km/s, 4.0 ps, 5.9%; branch 3 at q = (0, 1/5, 0), ×2, 36 cm⁻¹, 4.4 km/s, 1.4 ps, 5.6%; branch 2 at q = (0, 0, 1/5), ×2, 23 cm⁻¹, 2.7 km/s, 2.6 ps, 3.8%; branch 2 at q = (1/7, 0, −1/5), ×2, 30 cm⁻¹, 2.6 km/s, 2.2 ps, 3.8%; branch 2 at q = (1/7, 1/5, −1/5), ×4, 33 cm⁻¹, 2.2 km/s, 1.7 ps, 3.3%; branch 3 at q = (0, 1/5, 1/5), ×4, 48 cm⁻¹, 3.3 km/s, 0.70 ps, 3.0%; branch 1 at q = (0, 1/5, 1/5), ×4, 26 cm⁻¹, 2.2 km/s, 1.4 ps, 2.7%. The modes nearest Γ also stand for the longer waves that the mesh misses, so their shares, and those of the lowest frequencies, depend on the mesh. The four-phonon rates are sampled at random, so the lifetime and share of a mode that is scattered mostly that way can be far off.", "It would be 11% higher without four-phonon scattering, the same with one isotope of each element, and the same by relaxation times, which treat every collision as resisting the flow. Tunnelling between modes gives 94% of it, or 1.5 W/(m K), which is left out of the shares of the heat above. In grains of 100 nm, whose walls scatter every phonon, it is 1.58 W/(m K), or 100% as much. That includes 1.5 W/(m K) of tunnelling, which was calculated again with the walls' scattering added to the modes' widths. Of the heat in those grains, tunnelling aside, half is carried below 36 cm⁻¹ and nine tenths below 161, and the lowest three branches carry 73%. With tunnelling, the conductivity within such a grain is 1.65 W/(m K) along a, 1.69 along b and 1.43 along c. Tunnelling isn't calculated again for the mean values without four-phonon scattering and with one isotope of each element, but is held at 1.5 W/(m K).", "By the fitted force constants, the lowest optical mode at Γ is 56 cm⁻¹, with 54% of its kinetic energy on O (21% on O6 and 18% on O4), 23% on S (20% on S2) and 14% on K; and the lowest mode of the waves that double the cell, at q = (1/2, 0, 0), is 41 cm⁻¹, with 63% of its kinetic energy on O (29% on O1 and 22% on O2) and 19% on S (15% on S1). A mode can be low because its atoms are heavy, so these shares needn't show which atom is held most loosely.", "At 600 K its phonons are strongly damped. Heat then also shifts their frequencies, which is left out, and can change the value by a third or more. The widths and the four-phonon share may be too high, and the conductivity too low, since the crystal has stiff bonds, with phonons up to 3493 cm⁻¹, and where such bonds swing, as in a molecular ion, this method can overstate four-phonon scattering. Hydrogen's zero-point motion is large, and its effect on the force constants is left out. In our test, r²SCAN gave LiH 1.5 times its measured conductivity, and NaH 3 times a pressed pellet's.", "A separate calculation of its harmonic spectrum, by frozen waves, found no imaginary mode at its own wavevectors."]}, "run_times": {"this_property": ["Drawing of randomly displaced supercells: 5 s on 4 vCPUs (AMD EPYC).", "r²SCAN single point, 146 runs: from 7 s (96 atoms, 4 k-points) to 49 s (160 atoms, 6 k-points) on 16 vCPUs, summing to 43 min.", "r²SCAN DFPT permittivity and Born charges with their ground state (32 atoms, 24 k-points, further k-points of its own for the field's response): 31 s on 16 vCPUs (Intel Xeon).", "phono3py and FourPhonon, phonon Boltzmann transport with three-phonon scattering and randomly sampled four-phonon processes, after a fit of force constants to given forces (32 atoms, 175 three-phonon q-points): 26 min on 32 vCPUs (Intel Xeon).", "Together these used 26 vCPU-hours."]}}